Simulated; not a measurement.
{"formula": "Ti3V2Ge3", "space_group": "P6_3/mcm", "property": "relaxed structure and formation energy", "method": {"name": "r²SCAN", "program": "dft", "known_error": "On magnetic metals in our tests, it missed measured formation enthalpies by 0.08 eV per atom and volumes by 2% on average. Its competing phases and elements may have used any of our builds. Put on one zero, their energies agreed within 0.13 meV per atom in nine of ten, but about one magnetic run in fifty ended in another state."}, "notes": ["A learned potential took the relaxation's first steps, and DFT finished it. No distortion of lower symmetry was looked for, except any that an order of spins or orbitals brings, so the crystal may be unstable against one.", "The hull is built from a list of measured and predicted phases of these elements, in the same method. Most of those were relaxed by a learned potential and then loosely by DFT, which in a few left the potential's cell as it was.", "In our tests the cohesive energies of 22 transition metals missed by 0.4 eV per atom on average, and a compound carries its elements' errors in proportion.", "The states at the Fermi level are averaged over about 0.1 eV.", "The formation energy is relative to ω-Ti (lower in r²SCAN than its usual form), bcc V and diamond Ge.", "Our list of phases has no other structure of this formula, so none was compared."], "caution": "Some of these results are doubtful; see the notes after them.", "values": {"formation_energy_eV_per_atom": -0.681, "energy_above_hull_meV_per_atom": 0, "cohesive_energy_eV_per_atom": 5.06, "band_gap_eV": 0.0, "states_at_fermi_level_per_eV_per_atom": 0.43, "unenhanced_sommerfeld_coefficient_mJ_per_K2_per_mol_of_atoms": 1.0, "density_g_per_cm3": 6.35, "volume_Å3_per_atom": 15.14, "magnetic_order": "antiferromagnetic", "kind_of_order_is_decided_in_this_method": true, "net_moment_μB_per_formula_unit": 0.0, "dimensions_of_bonding": 3, "is_polar": false, "nearest_neighbours_Å": {"V–V": 2.53, "Ti–Ge": 2.56}, "neighbours": {"Ti": "5 Ge (2 at 2.56, 1 at 2.67 and 2 at 2.75 Å), 4 V at 3.12 Å and 6 Ti (4 at 3.13 and 2 at 3.20 Å)", "V": "2 V at 2.53 Å, 6 Ge at 2.62 Å and 6 Ti at 3.12 Å", "Ge": "5 Ti (2 at 2.56, 1 at 2.67 and 2 at 2.75 Å), 4 V at 2.62 Å and 2 Ge at 2.99 Å"}, "lowest_mixture_of_other_formulas": [{"formula": "TiVGe", "space_group": "P4/nmm", "share_of_atoms": 0.643, "formation_energy_eV_per_atom": -0.633, "structure_is_by_analogy": true}, {"formula": "Ti4V2Ge5", "space_group": "Ibam", "share_of_atoms": 0.196, "formation_energy_eV_per_atom": -0.647, "structure_is_by_analogy": true}, {"formula": "Ti5Ge4", "space_group": "Pnma", "share_of_atoms": 0.161, "formation_energy_eV_per_atom": -0.737, "structure_is_from": "the Materials Project"}], "energy_above_that_mixture_meV_per_atom": -29}, "structure": {"cell": {"a": 7.443, "c": 5.051}, "sites": [["Ti", "6g", 0.2483, 0, 0.25], ["V", "4d", "1/3", "2/3", 0], ["Ge", "6g", 0.6072, 0, 0.25]], "relaxed_in": "r²SCAN", "before_relaxation": {"source": "a calculated one from the Alexandria database", "space_group": "P6_3/mcm", "cell": {"a": 7.462, "c": 5.048}, "sites": [["Ti", "6g", 0.248, 0, 0.25], ["V", "4d", "1/3", "2/3", 0], ["Ge", "6g", 0.6057, 0, 0.25]]}}, "notes_on_the_results": {"notes": ["The relaxed crystal is itself among the listed phases, one from Alexandria.", "Only some starts reach its moments, and DFT often gives such a metal moments that the real one lacks, so this one's may not be real."]}, "run_times": {"relaxation_and_ground_state": ["The learned potential PET-OMat, first guess at the structure, which DFT may not use (16 atoms): 15 s on 4 vCPUs (Intel Xeon).", "r²SCAN single point, 18 runs: from 10 s (16 atoms, 252 k-points, light settings) to 4.5 min (32 atoms, 126 k-points, spin-polarised, light settings) on 4 vCPUs, summing to 18 min.", "r²SCAN single point, 2 runs (32 atoms, 126 k-points, spin-polarised, light settings): 4 s each on one H100 GPU.", "r²SCAN single point, 2 runs (32 atoms, 144 k-points, spin-polarised, light settings): 76 to 86 s each on 16 vCPUs (Intel Xeon).", "r²SCAN relaxation, 3 runs (16 atoms, 200 k-points): from 25 s (4 steps) to 49 s (spin-polarised, 6 steps) on 4 vCPUs, summing to 99 s.", "r²SCAN single point (16 atoms, 175 k-points, spin-polarised, light settings): 3.8 min on 4 vCPUs (Intel Xeon Platinum 8488C).", "r²SCAN single point with band energies (16 atoms, 490 k-points, bands at 144 k-points, spin-polarised): 1.7 min on 4 vCPUs (AMD EPYC 9R45).", "Together these used 2.4 vCPU-hours and 7 s of an H100."]}}